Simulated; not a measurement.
{"formula": "Ca2Ge7O16", "space_group": "P-4b2", "property": "point defect", "of": {"defect": "Sb on Ge's site", "site": ["Ge", "8i", 0.0666, 0.1875, 0.4904]}, "method": {"name": "r²SCAN supercell at one k-point, searched from several starting structures in PBEsol, relaxed in VASP, given its energies by single points in our DFT code, corrected for its size, and set against HSE06's band edges, with VASP's changes of energy in a larger supercell of 200 atoms", "program": "VASP 6.6.1 for the supercells' structures, with our DFT code for their energies, our DFT code for the band edges and the permittivity, and pydefect 0.10.1 for the correction", "known_error": "Twenty donors' levels were 0.15 eV from measured ones on average, but the seven deeper than 0.1 eV were 0.4 off and the worst 1.4; formation energies were 0.5 eV off for Schottky and Frenkel pairs, nearly all in halides, and a like calculation of neutral oxygen vacancies was 0.8 eV off; those tests had no larger supercell. All those tests but the oxygen vacancies' had VASP's energies for the supercells, and not our DFT code's. The cells weren't relaxed again in our DFT code, which would usually change the energies only slightly. A capture's relaxation and emission peak are more sensitive to that."}, "notes": ["Only the nearest neighbours are listed, so longer bonds may be left out. An element's sites are numbered in the order in which the structure lists them. HSE06 often makes so wide a gap too narrow, by a few tenths of an eV or, in the widest, by over 2 eV, so levels may lie further from one edge or both than is given, and one just inside the true gap may be missed. The edges' error also passes into the formation energies of charged states, and of those with a shallow or localised carrier.", "The remaining notes are on the crystal's structure and ground state.", "The gap in r²SCAN is typically 20 to 30% too narrow, by our tests."], "values": {"host_band_gap_eV": 5.05, "stable_charges": [1, -1], "further_charges_may_be_stable": true, "transition_levels": [{"charges": "+1/-1", "above_valence_band_eV": 3.77, "below_conduction_band_eV": 1.29}], "formation_energy_with_fermi_level_at_valence_band_top_eV": {"+1": -2.08, "0": 1.76, "-1": 5.45}, "formation_energy_with_fermi_level_in_mid_gap_eV": 0.44, "growth_for_these_energies": {"favours_the_defect": "most", "chemical_potentials_from_elements_at_0_K_eV": {"Sb": -0.34, "Ge": -1.23}, "in_equilibrium_with": ["solid GeO₂ from the Materials Project", "solid CaGe₂O₅ from the Materials Project", "solid Sb₂O₃ from the Materials Project", "solid CaSb₂O₆ from the Materials Project"]}, "capture_of_a_carrier": {"charge_before": -1, "captures": "hole", "zero_phonon_line_eV": 3.69, "relaxation_energy_eV": 1.54, "mean_phonon_energy_meV": 54, "huang_rhys_factor": null, "classical_barrier_to_nonradiative_capture_eV": null, "emission_peak_if_radiative_eV": 2.15, "emission_width_at_300_K_eV": 0.77}}, "structure": {"cell": {"a": 11.372, "c": 4.651}, "sites": [["Ca", "4g", 0.1648, 0.6648, 0], ["Ge", "2d", 0, 0.5, 0.5], ["Ge", "4g", 0.3664, 0.8664, 0], ["Ge", "8i", 0.0666, 0.1875, 0.4904], ["O", "8i", 0.001, 0.3833, 0.2519], ["O", "8i", 0.0279, 0.2806, 0.7759], ["O", "8i", 0.0678, 0.8598, 0.3387], ["O", "8i", 0.1698, 0.2343, 0.2311]], "relaxed_in": "r²SCAN", "starting_structure": "a measured one from the Crystallography Open Database"}, "ground_state": {"method": "r²SCAN", "program": "our DFT code", "energy_above_hull_meV_per_atom": 2, "magnetic_order": "none"}, "notes_on_the_results": {"notes": ["Charges from +1 to −1 were calculated, in a supercell of 100 atoms whose images lie 9.3 Å apart. There, at one mean-value k-point, away from Γ, VASP relaxed 40 defect structures with PBEsol, and then, with r²SCAN, the best at each charge that the defect held. A relaxation stops, often at its first step in the second functional, once it is predicted to gain under 4 meV more in the first or 8 meV in the second, and that gain is counted. One that runs out of steps may have up to 50 meV left. The size correction (after Kumagai and Oba) uses a static permittivity of 9.4 to 9.6 by axis. Each of three sites of Ge had its own search through the charges. The numbers here are for the site Ge3, on which the defect costs least in r²SCAN, to within 0.05 eV, at a charge of −1.", "Aligned by the mean electrostatic potential, HSE06's valence-band top lies 0.85 eV below r²SCAN's, and its conduction-band bottom 0.35 eV above r²SCAN's, whose gap is 3.86 eV with the supercell's settings. Unless it is said below, a deep level stays put while those edges move, so its depth changes by that edge's shift.", "The formation energies and levels are from single points in our DFT code with r²SCAN, at the same k-point, on the structures that VASP relaxed: the perfect cell's and the defect's at charges of +1, 0 and −1. The elements' energies are our DFT code's too, as the chemical potentials are. The structures, the spins, the orbitals that decide which states count, the changes in the larger supercell and the relaxation that follows a capture are VASP's. So are r²SCAN's own gap and band edges above, and the energy by which the perfect crystal traps a carrier, which therefore compares only roughly with the energies here. Any other structure's energy is VASP's, plus the two codes' difference at the nearest of those charges.", "With r²SCAN, VASP also relaxed the states that are stable or nearly so in a larger supercell, of 200 atoms whose images lie 14.7 Å apart, and corrected them likewise. That changed their energies by 0.00 eV at +1, 0.00 eV at 0 and −0.01 eV at −1. The results include those changes, while the structures, the relaxation that follows a capture and any other state's energy are the first cell's. Counting from the valence-band top, the first cell alone gave (+1/−1) at 3.77 eV.", "The level (+1/−1) takes more than one electron at once, but there the charge 0 lies 0.08 eV higher, so near that a negative U isn't shown.", "At a charge of +1, it has 5 O at 1.87 to 2.18 Å, where Ge had 4 O at 1.75 to 1.78 Å. At a charge of −1, it has 4 O at 2.01 to 2.22 Å, where Ge had 4 O at 1.75 to 1.78 Å, and lies 0.3 Å off the site, and one O atom has moved 0.8 Å away from the defect's site.", "These energies put the crystal 2 meV per atom above its competing phases of other formulas, which is within the functional's error, so it is taken as level with them, which narrows the chemical potentials' range or fixes them.", "At a charge of −1 the defect can capture a hole from the valence-band top, which frees 3.69 eV. The atoms then move, by 4.4 amu^½ Å in mass-weighted distance, and give 1.54 eV to phonons, so the emission peaks at 2.15 eV. Of that relaxation, 0.34 eV is the correction for the cell's size, mostly for the ions' polarisation beyond it. The motion and its forces are only those within the cell. By the forces that set off that motion, the phonons' mean energy is 54 meV. That makes the band 0.68 eV wide at half its height in the cold, and 0.77 eV at 300 K. The classical barrier to capture and the Huang–Rhys factor are too sensitive to the small forces that were left on the initial structure to be given. Any error in HSE06's gap passes into these energies. This capture is at the level (0/−1), 3.69 eV above the valence-band top and 1.37 eV below the conduction-band bottom. That isn't among the levels above, since the state at a charge of 0 misses being stable by 0.08 eV where it comes nearest. In that state, with one unpaired electron and 87% of the atoms' spin on one Sb and three O, it has 4 O at 1.95 to 2.04 Å, where Ge had 4 O at 1.75 to 1.78 Å. Stiff modes rule the phonons' mean energy, so a Huang–Rhys factor made from it would be a lower bound. The hole is taken from its band's edge, though by this method it first traps itself in this crystal, by 0.89 eV, which would lower the zero-phonon line by as much. In our tests in GaN, this method's emission peaks were 0.15 to 0.9 eV too low.", "The levels on the other sites are only for information, and are from r²SCAN's energies in the first supercell, counted from HSE06's valence-band top. On Ge2 it costs 0.57 eV less in mid-gap, and has (+1/0) at 4.13 eV; (0/−1) unsettled at 4.54 eV. On Ge1 it costs 0.26 eV more in mid-gap, and has (+1/0) at 4.09 eV; (0/−1) unsettled at 5.01 eV.", "O₂ is taken as no richer than at 1000 K and 1 bar, and all else is at 0 K. With the Fermi level less than 2.08 eV above the valence-band top its energy is below zero, so it would form until it had pushed the Fermi level back."]}, "run_times": {"this_property": ["Our DFT code, r²SCAN single point (50 atoms, 16 k-points): 20 s on 4 vCPUs (AMD EPYC).", "Our DFT code, HSE06 single point with band energies (50 atoms, 8 k-points, bands at 3 k-points): 2.9 min on 16 vCPUs (AMD EPYC).", "Our DFT code, r²SCAN single point with band energies (50 atoms, 32 k-points, bands at 4 k-points): 15 s on 16 vCPUs (AMD EPYC).", "Our DFT code, r²SCAN DFPT Γ-point phonons, permittivity and Born charges with their ground state (50 atoms, 16 k-points, further k-points of its own for the field's response): 3.5 min on 16 vCPUs (AMD EPYC).", "pydefect, finite-size charge corrections, 53 runs: 2 to 7 s each on 4 vCPUs (AMD EPYC), summing to 3.1 min.", "Our DFT code, r²SCAN single point, 4 runs (100 atoms, 1 k-point): from 27 s to 80 s (spin-polarised) on 4 vCPUs (Intel Xeon), summing to 3.5 min.", "Its runs, timed or not, include those on the perfect crystal, and any on an element, but not those behind its hull of competing phases."]}}